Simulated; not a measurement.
{"formula": "Cs2MgH4", "space_group": "I4/mmm", "property": "band gap", "method": {"name": "HSE06, without phonons or spin–orbit coupling, but for the values that name the coupling", "program": "dft", "known_error": "In our tests on 150 semiconductors to which it gave 1 to 4 eV, HSE06 missed the measured gap by 0.3 eV on average, and was up to about 1 eV too narrow in ionic ones."}, "notes": ["HSE06's band edges were sought on its k-mesh, at points where the ground state's bands lie at or near their edges, and where its own levels pointed to a narrower gap. So a place that symmetry doesn't fix is usually taken from those bands, and is only rough.", "Coordinates of k are in the reciprocal axes of the conventional cell.", "The remaining notes are on the crystal's structure and ground state.", "The measured crystal that matches it was made under high pressure, and may be only metastable at normal pressure."], "values": {"band_gap_eV": 3.99, "gap_type": "indirect", "valence_top_at": "near k = (0.35, 0, 0)", "conduction_bottom_at": "near k = (0.24, 0.24, 0)", "least_direct_gap_eV": 4.24, "least_direct_gap_at": "near k = (0.2, 0.2, 0)", "band_gap_with_spin_orbit_eV": 3.99}, "structure": {"cell": {"a": 4.291, "c": 14.844}, "sites": [["Cs", "4e", 0, 0, 0.3535], ["Mg", "2a", 0, 0, 0], ["H", "4c", 0, 0.5, 0], ["H", "4e", 0, 0, 0.1305]], "relaxed_in": "r²SCAN", "starting_structure": "a measured one, of the deuterated compound, from the Crystallography Open Database"}, "ground_state": {"method": "r²SCAN", "program": "dft", "energy_above_hull_meV_per_atom": 6, "band_gap_eV": 3.53, "magnetic_order": "none"}, "notes_on_the_results": {"notes": ["Spin–orbit coupling doesn't change the gap in r²SCAN on this structure, and so is taken not to change HSE06's."]}, "run_times": {"this_property": ["HSE06 single point with band energies (7 atoms, 75 k-points, bands at 7 k-points): 11 s on 16 vCPUs (AMD EPYC).", "r²SCAN+SOC single point with band energies (7 atoms, 64 k-points, with a search for the band edges over many further k-points): 5 s on 16 vCPUs (AMD EPYC).", "Together these used 4.3 vCPU-minutes.", "Of these, the runs added for a study of the band edges with spin–orbit coupling (methods run: r²SCAN+SOC) used 80 vCPU-seconds.", "A calculation may also rest on runs that weren't added for it."]}}